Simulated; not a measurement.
{"formula": "Ru2TiSn", "space_group": "Fm-3m", "property": "point defect", "of": {"defect": "Ga on Sn's site"}, "method": {"name": "r²SCAN supercell at one k-point, searched from several starting structures in PBEsol, corrected for its size, and set against HSE06's band edges", "program": "VASP 6.6.1, with our DFT code for the band edges and the permittivity, and pydefect 0.10.1 for the correction", "known_error": "Twenty-four acceptors' levels were 0.26 eV from measured ones on average, and mostly too deep; formation energies were 0.5 eV off for Schottky and Frenkel pairs, nearly all in halides, and a like calculation of neutral oxygen vacancies was 0.8 eV off."}, "notes": ["Charges from +1 to −1 were calculated, in a supercell of 52 atoms whose images lie 9.9 Å apart. There, at one mean-value k-point, away from Γ, VASP relaxed eight defect structures with PBEsol, and then, with r²SCAN, the best at each charge that the defect held. A relaxation stops, often at its first step in the second functional, once it is predicted to gain under 4 meV more in the first or 8 meV in the second, and that gain is counted. One that runs out of steps may have up to 50 meV left. The size correction (after Kumagai and Oba) uses a static permittivity of 58, from our DFT code's perturbation theory with r²SCAN. That functional gives this crystal a direct gap of only 0.23 eV, so the permittivity is a rough one, from a coarse k-mesh that avoids the points of high symmetry.", "This method can miss carriers that trap themselves on low-spin Co in its oxides, so it may miss one on Ru here, and a shallow level may in truth be deep.", "Only the nearest neighbours are listed, so longer bonds may be left out.", "The remaining notes are on the crystal's structure and ground state.", "In an intermetallic compound, boride, carbide or silicide of a transition metal, the gap in r²SCAN can be too wide as well as too narrow."], "caution": "Some of these results are doubtful; see the notes after them.", "structure": {"cell": {"a": 6.252}, "sites": [["Ru", "8c", 0.25, 0.25, 0.25], ["Ti", "4a", 0, 0, 0], ["Sn", "4b", 0.5, 0.5, 0.5]], "relaxed_in": "r²SCAN", "starting_structure": "a calculated one from the Materials Cloud three-dimensional crystals database, as copied in the data set Massive Atomic Diversity"}, "values": {"host_band_gap_eV": 0.67, "stable_charges": [0, -1], "transition_levels": [{"charges": "0/-1", "above_valence_band_eV": 0.0, "below_conduction_band_eV": 0.67, "kind": "shallow acceptor"}], "formation_energy_with_fermi_level_at_valence_band_top_eV": {"0": -0.54, "-1": -0.54}, "formation_energy_with_fermi_level_in_mid_gap_eV": -0.87, "growth_for_these_energies": {"favours_the_defect": "most", "chemical_potentials_from_elements_at_0_K_eV": {"Ga": -0.38, "Sn": -0.24}, "in_equilibrium_with": ["solid Ru₂TiGa from the Materials Project"]}}, "ground_state": {"method": "r²SCAN", "program": "our DFT code", "energy_above_hull_meV_per_atom": 0, "magnetic_order": "none"}, "notes_on_the_results": {"notes": ["Its formation energy is below zero at every Fermi level, so either the crystal takes up this defect in bulk, or a competing phase that would limit it isn't listed.", "Aligned by the mean electrostatic potential, HSE06's valence-band top lies 0.22 eV below r²SCAN's, and its conduction-band bottom 0.29 eV above r²SCAN's, whose gap is 0.16 eV with the supercell's settings. These values leave out spin–orbit coupling, which hardly changes the ground state's gap. Unless it is said below, a deep level stays put while those edges move, so its depth changes by that edge's shift.", "The level (0/−1) is shallow: no deeper state of its hole was found by a search that began in PBEsol, and a hydrogen-like model with a calculated band mass of 0.27 free-electron masses binds it by under 0.01 eV.", "At a charge of −1, it has 8 Ru at 2.66 Å and 6 Ti at 3.08 Å, where Sn had 8 Ru at 2.71 Å and 6 Ti at 3.13 Å."]}, "run_times": {"this_property": ["Our DFT code, r²SCAN single point (4 atoms, 5×5×5 k-mesh): 4 s on 4 vCPUs (Intel Xeon Platinum 8259CL).", "Our DFT code, HSE06 single point (4 atoms, 6×6×6 k-mesh): 9 s on 16 vCPUs (AMD EPYC).", "Our DFT code, HSE06 single point with band energies (4 atoms, 6×6×6 k-mesh, bands at 2 k-points): 22 s on 16 vCPUs (AMD EPYC).", "Our DFT code, r²SCAN single point with band energies (4 atoms, 7×7×7 k-mesh, bands at 4 k-points): 4 s on 4 vCPUs (AMD EPYC).", "Our DFT code, r²SCAN DFPT permittivity and Born charges with their ground state (4 atoms, 5×5×5 k-mesh): 42 s on 4 vCPUs (AMD EPYC).", "Our DFT code, r²SCAN DFPT Γ-point phonons with their ground state (4 atoms, 5×5×5 k-mesh): 69 s on 4 vCPUs (AMD EPYC).", "pydefect, finite-size charge corrections, 7 runs: 2 to 3 s each on 4 vCPUs (AMD EPYC), summing to 18 s.", "Its runs, timed or not, include those on the perfect crystal, and any on an element, but not those behind its hull of competing phases."]}}